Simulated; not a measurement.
{"formula": "Rb3Ag2MgF9", "space_group": "P-3m1", "property": "magnetic ground state among collinear orders", "method": {"name": "r²SCAN", "program": "dft", "known_error": "On insulators without a U in our tests, it told rightly whether a magnet has a net moment or is an antiferromagnet in 124 of 135, missed measured ordered moments by 0.4 μB on average, and gave an order to 9 of 22 that really have none. Its competing phases and elements may have used any of our builds. Put on one zero, their energies agreed within 0.13 meV per atom in nine of ten, but about one magnetic run in fifty ended in another state."}, "notes": ["The moments are spins alone, and a site's is that within a sphere whose radius is about 0.4 of its atom's shortest bond.", "A label such as F1 counts that element's sites, in the structure's order."], "caution": "Some of these results are doubtful; see the notes after them.", "values": {"magnetic_order": "antiferromagnetic", "kind_of_order_is_decided_in_this_method": true, "net_moment_μB_per_formula_unit": 0.0, "site_moments_μB": {"Ag": [0.46, -0.46], "F1": [0.16, -0.16, 0.0], "F2": [0.04, -0.04]}, "list_of_orders": [{"order": "the ground state's order (spins opposed in 1/3 of the Ag–Ag pairs at 4.35 Å and 1/3 at 5.89 Å)", "energy_meV_per_magnetic_atom": -11.5}, {"order": "spins opposed in 1/3 of the Ag–Ag pairs at 4.35 Å and 2/3 at 5.89 Å", "energy_meV_per_magnetic_atom": -11.3}, {"order": "spins opposed in none of the Ag–Ag pairs at 4.35 Å and all at 5.89 Å (0.6 μB on Ag)", "energy_meV_per_magnetic_atom": -0.3}, {"order": "parallel spins (0.6 μB on Ag)", "energy_meV_per_magnetic_atom": 0}]}, "structure": {"cell": {"a": 6.015, "c": 7.376}, "sites": [["Rb", "1a", 0, 0, 0], ["Rb", "2d", "1/3", "2/3", 0.336], ["Ag", "2d", "1/3", "2/3", 0.8236], ["Mg", "1b", 0, 0, 0.5], ["F", "3e", 0.5, 0, 0], ["F", "6i", 0.1563, 0.8437, 0.656]], "relaxed_in": "r²SCAN", "starting_structure": "a calculated one from the Alexandria database"}, "ground_state": {"method": "r²SCAN", "program": "dft", "energy_above_hull_meV_per_atom": 17}, "notes_on_the_results": {"notes": ["By their coarse meshes of k-points, the list's energies can be several meV off.", "Spins are opposed in 1/3 of the Ag–Ag pairs at 4.34 Å and in 1/3 at 5.90 Å. The spins form (100) layers 1.7 to 3.5 Å apart, two up and two down. The pairs that F bridges at over 140° are Ag–F–Ag at 4.34 Å (180°), 1/3 opposed.", "This is the lowest state found from nine collinear starts. The list's distances and energies, per Ag, are from rougher runs with fewer k-points, on the structure relaxed from parallel spins. With the two compared states relaxed and with the full k-points, this state lies 17.3 meV per Ag below parallel spins. The list leaves out further states, from +31 up.", "In its magnetic order, a distortion strains the crystal by up to 1.0% and shifts atoms by up to 0.03 Å, which is averaged out in the structure that is given. Before that averaging, Ag has 6 F at 2.15 to 2.24 Å.", "Without a U, the gap in r²SCAN of a compound with moments on an open d shell can be several times too narrow."]}}